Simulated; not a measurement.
{"formula": "MgPuBr6", "space_group": "P-31m", "property": "relaxed structure and formation energy", "method": {"name": "r²SCAN+rVV10", "program": "dft", "known_error": "On compounds of Pa to Cm in our tests, with or without rVV10, it missed over 50 measured formation enthalpies by 0.07 to 0.08 eV per atom and 147 volumes by 2.2% on average."}, "notes": ["A learned potential took the relaxation's first steps, and DFT finished it. No distortion of lower symmetry was looked for, except any that an order of spins or orbitals brings, so the crystal may be unstable against one.", "The values with spin–orbit coupling rest on a further run, with no atom moved and the spins started along c. All the others leave it out. With Pa to Cm we haven't tested the coupling's effect on the formation energy against measurement, and it can differ much between functionals and between programs.", "The hull is built from a list of measured and predicted phases of these elements, in the same method. Most of those were relaxed by a learned potential and then loosely by DFT, which in a few left the potential's cell as it was.", "In our tests the cohesive energies of Th to Cm missed by up to 1 eV per atom.", "The density takes Pu's mass number as 244.", "Our list of phases has no other structure of this formula, so none was compared.", "A partly filled 5f shell has several states in r²SCAN, and a calculation can end in one that is up to 0.1 eV per atom above the lowest, with another gap and another ranking of the magnetic orders.", "The moments on plutonium are the spins alone, without the orbital moment, which opposes the spin and is usually as large or larger. The real moments on plutonium, and their order, may be quite different, or they may vanish.", "Plutonium has no stable isotope, so this crystal is radioactive.", "Its gap is called direct or indirect in the zone of the magnetic cell, which is twice as large as the crystal's primitive cell and folds its bands. r²SCAN puts the filled 5f levels of plutonium too high and the empty ones too low, so the real gap may be much wider than r²SCAN's, as it was by 1.5 to 2 eV in our tests of three dioxides.", "r²SCAN+rVV10 can choose the wrong magnetic order, or give one to a crystal that really has none."], "caution": "Some of these results are doubtful; see the notes after them.", "structure": {"cell": {"a": 6.624, "c": 6.872}, "sites": [["Mg", "1a", 0, 0, 0], ["Pu", "1b", 0, 0, 0.5], ["Br", "6k", 0.3182, 0, 0.2397]], "relaxed_in": "r²SCAN+rVV10", "before_relaxation": {"source": "a calculated one from the Alexandria database", "space_group": "C2/m", "cell": {"a": 7.368, "b": 12.666, "c": 6.913, "beta": 93.56}, "sites": [["Mg", "2a", 0, 0, 0], ["Pu", "2c", 0, 0, 0.5], ["Br", "4i", 0.2896, 0, 0.777], ["Br", "8j", 0.1449, 0.1456, 0.2518]]}}, "values": {"formation_energy_eV_per_atom": -1.583, "energy_above_hull_meV_per_atom": 48, "cohesive_energy_eV_per_atom": 3.38, "band_gap_eV": 0.92, "gap_is_direct": false, "least_direct_gap_eV": 0.97, "density_g_per_cm3": 4.76, "volume_Å3_per_atom": 32.64, "magnetic_order": "antiferromagnetic", "kind_of_order_is_decided_in_this_method": false, "net_moment_μB_per_formula_unit": 0.0, "formation_energy_with_spin_orbit_eV_per_atom": -1.596, "band_gap_with_spin_orbit_eV": 1.0, "dimensions_of_bonding": 1, "is_polar": false, "nearest_neighbours_Å": {"Mg–Br": 2.68, "Pu–Br": 2.76}, "neighbours": {"Mg": "6 Br at 2.68 Å [MgBr₆ octahedron, angles 86 to 94°]", "Pu": "6 Br at 2.76 Å [PuBr₆ octahedron, angles 83 to 97°]", "Br": "1 Mg at 2.68 Å and 1 Pu at 2.76 Å"}, "shortest_distances_of_other_pairs_Å": {"Mg–Pu": 3.44}, "lowest_mixture_of_other_formulas": [{"formula": "PuBr4", "space_group": "C2/c", "share_of_atoms": 0.625, "formation_energy_eV_per_atom": -1.583, "structure_is_by_analogy": true}, {"formula": "MgBr2", "space_group": "P-3m1", "share_of_atoms": 0.375, "formation_energy_eV_per_atom": -1.71, "structure_is_from": "the Materials Project"}], "energy_above_that_mixture_meV_per_atom": 48}, "notes_on_the_results": {"notes": ["The crystal's relaxation began in space group C2/m with 8 atoms in the primitive cell, and ended within 0.03 Å of the higher symmetry of space group P-31m.", "Through its 6 Br, Mg shares faces with 2 Pu. Through its 6 Br, Pu shares faces with 2 Mg.", "The strongest bonds, judged by their lengths, form chains, and the shortest contact between those is Br–Br at 3.91 Å.", "The formation energy is relative to hcp Mg, distorted δ-Pu (not its usual form, antiferromagnetic in r²SCAN+rVV10, unlike the real metal) and solid Br₂.", "The magnetic order is undecided, since the states that were compared may fill their orbitals differently."]}, "run_times": {"relaxation_and_ground_state": ["The learned potential PET-OMat, first guess at the structure, which DFT may not use (8 atoms): 8 s on 4 vCPUs (Intel Xeon).", "r²SCAN+rVV10 single point, 5 runs (8 atoms, spin-polarised): from 28 s (48 k-points, light settings) to 2.0 min (64 k-points, light settings) on 4 vCPUs (Intel Xeon), summing to 4.8 min.", "r²SCAN+rVV10 single point, 8 runs (spin-polarised): from 26 s to 1.9 min (both of those: 16 atoms, 24 k-points, light settings) on 16 vCPUs, summing to 7.0 min.", "r²SCAN+rVV10 relaxation, 5 runs (spin-polarised): from 64 s (8 atoms, 144 k-points, 2 steps) to 9.6 min (16 atoms, 36 k-points, 13 steps) on 16 vCPUs, summing to 18 min.", "r²SCAN+rVV10 relaxation (16 atoms, 72 k-points, spin-polarised, 2 steps): 4.6 min on 32 vCPUs (Intel Xeon).", "r²SCAN+rVV10 relaxation, with its SCF unconverged (16 atoms, 72 k-points, spin-polarised): 5.2 min on 16 vCPUs (Intel Xeon).", "r²SCAN+rVV10 single point with band energies, 3 runs (16 atoms, spin-polarised): from 3.0 min (24 k-points, bands at 13 k-points) to 7.5 min (72 k-points, bands at 51 k-points) on 16 vCPUs (Intel Xeon), summing to 17 min.", "r²SCAN+rVV10+SOC single point with band energies (16 atoms, 24 k-points, bands at 13 k-points): 2.5 min on 32 vCPUs (Intel Xeon).", "Together these used 17 vCPU-hours."]}}